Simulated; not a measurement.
{"formula": "Pd8Zn3As2", "space_group": "Cmmm", "property": "relaxed structure and formation energy", "method": {"name": "r²SCAN", "program": "dft", "known_error": "On alloys and other crystals with few anions or none in our tests, it missed measured formation enthalpies by 0.05 eV per atom and volumes by 1.5% on average. Its competing phases and elements may have used any of our builds. Put on one zero, their energies agreed within 0.13 meV per atom in nine of ten, but about one magnetic run in fifty ended in another state."}, "notes": ["A learned potential took the relaxation's first steps, and DFT finished it. No distortion of lower symmetry was looked for, except any that an order of spins or orbitals brings, so the crystal may be unstable against one.", "The hull is built from a list of measured and predicted phases of these elements, in the same method. Most of those were relaxed by a learned potential and then loosely by DFT, which in a few left the potential's cell as it was.", "In our tests the cohesive energies of 22 transition metals missed by 0.4 eV per atom on average, and a compound carries its elements' errors in proportion.", "The states at the Fermi level are averaged over about 0.1 eV.", "A label such as Pd1 counts that element's sites, in the structure's order.", "The formation energy is relative to fcc Pd (ferromagnetic in r²SCAN, unlike the real metal; the moments lower that metal by about 10 meV per Pd atom), hcp Zn and black As (not its usual form).", "Our list of phases has no other structure of this formula, so none was compared."], "values": {"formation_energy_eV_per_atom": -0.401, "energy_above_hull_meV_per_atom": 77, "cohesive_energy_eV_per_atom": 3.7, "band_gap_eV": 0.0, "states_at_fermi_level_per_eV_per_atom": 0.24, "unenhanced_sommerfeld_coefficient_mJ_per_K2_per_mol_of_atoms": 0.57, "density_g_per_cm3": 9.78, "volume_Å3_per_atom": 15.63, "magnetic_order": "none", "dimensions_of_bonding": 3, "is_polar": false, "nearest_neighbours_Å": {"Pd–As": 2.5, "Pd–Zn": 2.53}, "neighbours": {"Pd1": "2 As at 2.50 Å, 2 Zn at 2.62 Å and 5 Pd (4 at 2.76 and 1 at 2.88 Å)", "Pd2": "4 Zn (2 at 2.60 and 2 at 2.69 Å), 2 As at 2.64 Å and 6 Pd (1 at 2.88, 4 at 2.92 and 1 at 2.99 Å)", "Pd3": "2 As at 2.50 and 2.56 Å, 3 Zn (1 at 2.53 and 2 at 2.64 Å) and 5 Pd (2 at 2.76, 2 at 2.92 and 1 at 3.12 Å)", "Zn1": "8 Pd (4 at 2.53 and 4 at 2.60 Å) [cube]", "Zn2": "8 Pd (2 at 2.62, 4 at 2.64 and 2 at 2.69 Å) and 1 Zn at 2.79 Å", "As": "8 Pd (4 at 2.50, 2 at 2.56 and 2 at 2.64 Å) [distorted AsPd₈ cube]"}, "lowest_mixture_of_other_formulas": [{"formula": "Pd5As2", "space_group": "P6_3", "share_of_atoms": 0.538, "formation_energy_eV_per_atom": -0.376, "structure_is_by_analogy": true}, {"formula": "PdZn", "space_group": "P4/mmm", "share_of_atoms": 0.462, "formation_energy_eV_per_atom": -0.596, "structure_is_from": "the Materials Project"}], "energy_above_that_mixture_meV_per_atom": 77}, "structure": {"cell": {"a": 7.269, "b": 13.173, "c": 4.244}, "sites": [["Pd", "4i", 0, 0.1682, 0], ["Pd", "4i", 0, 0.3865, 0], ["Pd", "8q", 0.2252, 0.1183, 0.5], ["Zn", "2c", 0.5, 0, 0.5], ["Zn", "4g", 0.1918, 0, 0], ["As", "4j", 0, 0.2679, 0.5]], "relaxed_in": "r²SCAN", "before_relaxation": {"source": "a calculated one from the Alexandria database", "space_group": "Cmmm", "cell": {"a": 7.434, "b": 13.263, "c": 4.269}, "sites": [["Pd", "4i", 0, 0.1664, 0], ["Pd", "4i", 0, 0.3852, 0], ["Pd", "8q", 0.2284, 0.1206, 0.5], ["Zn", "2c", 0.5, 0, 0.5], ["Zn", "4g", 0.1943, 0, 0], ["As", "4j", 0, 0.266, 0.5]]}}, "notes_on_the_results": {"notes": ["No lower state came from starting with parallel spins.", "Its electrons could fill whole bands, but these overlap the next by at least 1.23 eV."]}, "run_times": {"relaxation_and_ground_state": ["The learned potential PET-MAD, first guess at the structure, which DFT may not use (13 atoms): 8 s on 4 vCPUs (Intel Xeon).", "r²SCAN single point, 4 runs (13 atoms): from 15 s (168 k-points, light settings) to 27 s (168 k-points, spin-polarised, light settings) on 4 vCPUs (Intel Xeon), summing to 86 s.", "r²SCAN single point (13 atoms, 480 k-points): 22 s on 16 vCPUs (Intel Xeon).", "r²SCAN relaxation (13 atoms, 180 k-points, 7 steps): 24 s on 16 vCPUs (Intel Xeon).", "r²SCAN single point with band energies (13 atoms, 224 k-points, bands at 197 k-points): 13 s on 16 vCPUs (AMD EPYC).", "Together these used 22 vCPU-minutes."]}}